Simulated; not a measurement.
{"film": "amorphous Ga–Zn oxide (Ga:Zn = 2:1)", "defect": "one H in an oxygen vacancy", "method": "Plane-wave PAW DFT in VASP 6.6.1, with the potentials In_d, Ga_d_GW, Zn, O and H, at 450 eV, in a periodic amorphous cell of about 72 metal atoms, made self-consistent at the one k-point (¼, ¼, ¼). Each run begins with a rough one in PBEsol, which in a charged cell gives a BRMIX warning, as it starts from neutral atoms. Every run is a single point at a structure that r²SCAN relaxed in our DFT code, in a cell that a learned potential had quenched. A defect's structure is a minimum from a search about one site. It needn't be the lowest there, nor its charge the stable one. The cell has one defect for about 100 O, and a uniform background cancels any charge. Its O are matched to the perfect film's by the least movement, which also names any vacant site, and a distance from the defect is from the nearest of that site and its H. r²SCAN and LAK are meta-GGAs, and HSE06 is a screened hybrid. A hyperfine coupling, as ESR or ENDOR sees it, is between the cell's one unpaired electron and a nucleus, with the atoms at rest, scalar relativity and no spin–orbit coupling. It has an isotropic (Fermi contact) part and a dipolar one, and its principal values include both. The core's polarisation is included for O, and left out for the metals. The nuclear g-factors are 5.586 for ¹H, −0.758 for ¹⁷O, 1.231 for ¹¹⁵In, 1.344 for ⁶⁹Ga and 0.350 for ⁶⁷Zn, from PySCF's table. An atom's spin is that within its own sphere, so the atoms' spins add up to less than one, and H's small sphere holds only about 37% of a neutral H atom's. The spread is the share of the atoms over which the spin lies, by the participation ratio of their spins' sizes. The pattern's standard deviation is that in field of all the ESR lines together, resolved splittings included, from the couplings of all the cell's In, Ga and H, taken as those isotopes, over all directions, at a g of 2 and in a much greater field. It isn't one line's width, and where one nucleus gives most of it, ESR may see separate lines. In, Ga and Zn count as bonded to O within 2.65, 2.35 and 2.5 Å, and to H within 2.45, 2.2 and 2.25, and H to O within 1.3.", "film's_making": "The film is modelled by 8 cubic, periodic and stoichiometric cells of 168 atoms, with no surface and no hydrogen of their own. A learned potential cooled each from a melt, at 10 K/ps from 1,900 to 700 K, at no pressure. r²SCAN relaxed the cells to zero pressure, though a cube keeps a shear stress of about 1 GPa, and aged them: it put a vacancy (neutral, and +2) or a proton at each O, or a hydride beside each metal atom, relaxed, undid that and relaxed again, and kept any form that was over 0.04 eV lower with no O–O or metal–metal bond. A wider search can still find lower ones. A sputtered or ALD film isn't made so, and its structure may differ.", "known_errors": "Such a form is almost never the stable one, and many sites have none. Of about 2,100, 99% lay over the mean of the two neighbouring charges in HSE06, and a neutral H atom by 1.7 to 3.2 eV. In eight small radicals in r²SCAN, each element's largest principal values were on average within 3% of those of PySCF with all electrons. In another, whose spin lies in a p orbital of O, r²SCAN's isotropic part there was 50% too large, and HSE06's 4%. At a Zn with spin in its d shell, the core's term that is left out can exceed the isotropic coupling. In six defects' cells in r²SCAN, four k-points moved the largest isotropic coupling by at most 3%, though in three the gap closed, so a larger cell, which wasn't tried, might not hold the electron so. LAK's and HSE06's values are at r²SCAN's structure, and would differ at their own. No second code has repeated a film.", "lab_check": "Against the largest principal values at ten nuclei, of interstitial Zn in ZnSe, H in CaF₂, muonium in MgO and the radicals ZnH, GaO and InO, HSE06's median miss was 5%, with eight within 30%, which passes our bars of 15% and three quarters. r²SCAN's was 5%, and LAK's 6%. But the only Ga and In among them, in GaO and InO, were 46 and 68% too small in HSE06, 30 and 44% in r²SCAN, and 10 and 12% in LAK. We found no measured coupling of a vacancy, or in a film.", "series": "Hyperfine couplings: single H atoms in oxygen vacancies in amorphous Ga–Zn oxide (Ga:Zn = 2:1)", "cell": {"name": "cell 8, site 148", "atoms_with_no_defect": "Ga48 Zn24 O96", "side_Å": 12.94, "film's_density_g/cm³": 5.08}, "charge": "0", "hydrogen_is": "H on metal", "metals_about_the_vacant_site_in_the_perfect_film": "Ga2Zn", "atoms_within_4_Å_of_the_defect_or_described_below,_by_their_numbers_in_this_cell,_xyz_in_Å": "the vacant site: -0.67 -0.34 -0.36; H 167: 0.00 0.00 0.00; Ga 32: -0.54 0.16 1.48; O 124: -1.94 -1.51 -0.90; Zn 49: 1.09 -1.50 -0.48; Ga 31: -1.35 -0.35 -2.25; O 78: 0.47 -1.04 -2.26; O 163: -2.16 -0.70 1.73; Ga 40: -3.22 -0.53 0.14; O 115: -0.73 2.02 1.66; O 140: 0.86 -0.17 2.58; O 94: -3.00 0.74 -1.26; Zn 62: 2.37 0.49 1.47; O 81: 0.25 -2.93 0.45; O 166: 2.00 2.07 0.41; O 112: 2.77 -0.88 0.13; Ga 28: 0.38 2.95 0.49; Zn 57: -1.30 -3.31 -0.67; O 158: -0.74 2.81 -1.00; O 141: -1.25 1.16 -3.34; Zn 69: 2.72 1.98 -1.39; O 130: -1.66 -1.64 -3.66; Zn 54: -2.57 2.83 -0.51; Ga 16: -0.02 -2.45 -3.37; Ga 15: -0.36 2.68 -2.77; O 100: 1.45 2.35 -2.77; Ga 35: -3.93 -3.47 -0.47; Ga 42: 6.45 -5.44 -1.37; O 109: -4.16 -4.16 1.24", "electrons": "one more than O²⁻, OH⁻, H⁻ and H₂ need", "spin's_spread": {"r²SCAN": 0.036, "LAK": 0.037, "HSE06": 0.031}, "atom_with_the_most_spin_in_its_sphere": {"r²SCAN": "Ga 35", "LAK": "Ga 35", "HSE06": "Ga 35"}, "nuclei,_which_are_any_H_and_the_atoms_with_the_most_spin_or_contact_density": [{"nucleus": "¹H of atom 167", "neighbours_(and_how_many_O_each_metal_has)": "Ga at 1.58 Å (3 O), Zn at 1.92 Å (3 O); nearest O at 2.53 and 2.62 Å", "spin_in_s,_p_and_d": {"r²SCAN": "0.002 0.000 0.000", "LAK": "0.001 0.000 0.000", "HSE06": "0.001 0.000 0.000"}, "isotropic_coupling_MHz": {"r²SCAN": 6.5, "LAK": 5.7, "HSE06": 4.9}, "principal_values_MHz": {"r²SCAN": [5.5, 5.7, 8.3], "LAK": [4.7, 4.9, 7.5], "HSE06": [3.8, 4.0, 6.7]}}, {"nucleus": "⁶⁹Ga of atom 35", "neighbours": "O at 1.83, 1.86 and 1.87 Å; nearest metal Zn at 2.64 Å", "from_the_defect_Å": 4.53, "in_the_perfect_film": "O at 1.82, 1.83, 1.84 and 1.86 Å; nearest metal Ga at 2.72 Å", "moved_from_there_Å": 0.4, "spin_in_s,_p_and_d": {"r²SCAN": "0.111 0.111 0.007", "LAK": "0.114 0.110 0.006", "HSE06": "0.119 0.117 0.010"}, "isotropic_coupling_MHz": {"r²SCAN": 2154, "LAK": 2201, "HSE06": 2269}, "principal_values_MHz": {"r²SCAN": [2083, 2085, 2295], "LAK": [2125, 2127, 2350], "HSE06": [2193, 2195, 2419]}}, {"nucleus": "⁶⁷Zn of atom 57", "neighbours": "O at 1.93, 1.94 and 2.03 Å; nearest metal Ga at 2.64 Å", "from_the_defect_Å": 3.05, "in_the_perfect_film": "O at 1.85, 1.93, 2.05 and 2.09 Å; nearest metal Ga at 2.68 Å", "moved_from_there_Å": 0.54, "spin_in_s,_p_and_d": {"r²SCAN": "0.040 0.047 0.017", "LAK": "0.040 0.048 0.014", "HSE06": "0.043 0.049 0.015"}, "isotropic_coupling_MHz": {"r²SCAN": 179, "LAK": 172, "HSE06": 184}, "principal_values_MHz": {"r²SCAN": [167, 171, 198], "LAK": [160, 164, 192], "HSE06": [172, 176, 204]}}, {"nucleus": "¹⁷O of atom 124", "neighbours_(and_how_many_O_each_metal_has)": "Ga at 1.87 Å (5 O), Ga at 1.92 Å (5 O), Zn at 1.93 Å (3 O)", "from_the_defect_Å": 1.81, "in_the_perfect_film": "Zn at 1.85 Å (4 O), Ga at 1.86 Å (4 O), Ga at 1.88 Å (4 O)", "moved_from_there_Å": 1.47, "spin_in_s,_p_and_d": {"r²SCAN": "0.009 0.090 0.000", "LAK": "0.009 0.088 0.000", "HSE06": "0.009 0.084 0.000"}, "isotropic_coupling_MHz": {"r²SCAN": -75, "LAK": -80, "HSE06": -74}, "principal_values_MHz": {"r²SCAN": [-58, -58, -111], "LAK": [-63, -64, -112], "HSE06": [-57, -57, -108]}}, {"nucleus": "¹⁷O of atom 109", "neighbours_(and_how_many_O_each_metal_has)": "Ga at 1.86 Å (3 O), Ga at 1.88 Å (4 O), Ga at 1.89 Å (4 O)", "from_the_defect_Å": 5.42, "in_the_perfect_film": "Ga at 1.84 Å (4 O), Ga at 1.87 Å (4 O), Ga at 1.90 Å (4 O)", "moved_from_there_Å": 0.08, "spin_in_s,_p_and_d": {"r²SCAN": "0.007 0.042 0.000", "LAK": "0.007 0.045 0.000", "HSE06": "0.007 0.041 0.000"}, "isotropic_coupling_MHz": {"r²SCAN": -64.1, "LAK": -65.9, "HSE06": -64.1}, "principal_values_MHz": {"r²SCAN": [-55.1, -55.4, -81.7], "LAK": [-56.9, -57.4, -83.5], "HSE06": [-55.5, -55.6, -81.4]}}, {"nucleus": "⁶⁹Ga of atom 31", "neighbours": "O at 1.86, 1.87, 1.94, 1.95 and 2.21 Å; nearest metal Ga at 2.73 Å", "from_the_defect_Å": 2.01, "in_the_perfect_film": "O at 1.84, 1.94, 1.96, 1.97 and 2.00 Å; nearest metal Ga at 2.80 Å", "moved_from_there_Å": 0.31, "spin_in_s,_p_and_d": {"r²SCAN": "0.005 0.004 0.002", "LAK": "0.005 0.004 0.001", "HSE06": "0.005 0.004 0.001"}, "isotropic_coupling_MHz": {"r²SCAN": 97, "LAK": 92, "HSE06": 86}, "principal_values_MHz": {"r²SCAN": [93, 94, 104], "LAK": [88, 89, 99], "HSE06": [82, 83, 93]}}, {"nucleus": "⁶⁹Ga of atom 42", "neighbours": "O at 1.85, 1.85, 1.86 and 1.87 Å; nearest metal Zn at 2.82 Å", "from_the_defect_Å": 7.81, "in_the_perfect_film": "O at 1.83, 1.85, 1.86 and 1.86 Å; nearest metal Zn at 2.90 Å", "moved_from_there_Å": 0.11, "spin_in_s,_p_and_d": {"r²SCAN": "0.005 0.004 0.001", "LAK": "0.004 0.005 0.001", "HSE06": "0.004 0.004 0.001"}, "isotropic_coupling_MHz": {"r²SCAN": 92.7, "LAK": 85.7, "HSE06": 79.3}, "principal_values_MHz": {"r²SCAN": [89.2, 89.6, 99.3], "LAK": [81.9, 82.2, 92.8], "HSE06": [75.9, 76.2, 85.6]}}], "ESR_pattern's_standard_deviation_mT": {"whole": {"r²SCAN": 86.3, "LAK": 88.2, "HSE06": 90.9}, "without_the_nucleus_that_adds_most": {"r²SCAN": 5.9, "LAK": 5.4, "HSE06": 5.0}}, "run_times": ["r²SCAN single point with spin, and hyperfine couplings, in VASP (168 atoms): 1,489 s on 16 vCPUs (Intel Xeon).", "LAK single point with spin, and hyperfine couplings, in VASP (168 atoms): 1,457 s on 16 vCPUs (Intel Xeon).", "HSE06 single point with spin, and hyperfine couplings, in VASP (168 atoms): 3,456 s on 32 vCPUs (Intel Xeon)."]}